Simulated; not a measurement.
{"formula": "SiC", "space_group": "F-43m", "property": "a dopant's or impurity's charge states, levels and formation energy", "of": {"defect": "Be on Si's site"}, "series": ["Guests on Si's site in SiC (F-43m)", "Be on Si's site in different crystals"], "results": {"r²SCAN": {"method": {"name": "r²SCAN supercell at one k-point, searched from several starting structures in PBEsol, corrected for its size, and set against HSE06's band edges, with the energies of the states that are stable or nearly so from a larger supercell of 144 atoms", "program": "VASP 6.6.1 for the supercells and the alignment of the band edges, and our DFT code for the host's permittivities, gap in HSE06 and competing phases, with our own scripts for the search, the relaxations and the size correction", "known_error": "As it's run here, against 16 measured levels of s and p elements on a site (12 in Si or Ge), this method was 0.09 eV off on average, or 7% of the gap (34% at worst), where guessing mid-gap is 31% off. That passed our mark. It gave no value for 2 more. The tests of the method as it's run here weren't blind: the calculation, and our rules for which values count, were refined after results on those cases had been seen, though nothing was fitted to them. Formation energies were checked only for 8 interstitial 3d metals in Si, and were 0.43 eV (16%) from measured ones on average, and mostly too low.", "formation_energies": "They are VASP's, all shifted by under 0.01 eV, which is our DFT code's difference from it on single points at a charge of −1, each with its own elements. That is because VASP's PAW files here are lighter."}, "values": {"host_band_gap_in_HSE06_eV": 2.23, "stable_charges": [0, -1, -2], "further_charges_may_be_stable": true, "transition_levels": [{"charges": "0/-1", "above_valence_band_eV": null, "below_conduction_band_eV": null}, {"charges": "-1/-2", "above_valence_band_eV": 1.43, "below_conduction_band_eV": 0.8}], "formation_energy_with_fermi_level_at_valence_band_top_eV": {"0": null, "-1": 4.53, "-2": 5.95}, "formation_energy_with_fermi_level_in_mid_gap_eV": 3.41, "growth_for_these_energies": {"favours_the_defect": "most", "chemical_potentials_from_elements_at_0_K_eV": {"Be": -0.43, "Si": -0.59}, "in_equilibrium_with": ["elemental C", "solid Be₂C from the Materials Project"]}, "unpaired_electrons": {"-1": 1, "-2": 0}, "capture_of_a_carrier": {"charge_before": -2, "captures": "hole", "zero_phonon_line_eV": 1.43, "relaxation_energy_eV": 0.3, "mean_phonon_energy_meV": null, "huang_rhys_factor": null, "classical_barrier_to_nonradiative_capture_eV": 1.08, "emission_peak_if_radiative_eV": 1.13, "emission_width_at_300_K_eV": null}}, "bader_charges": {"method": "Bader's partition of r²SCAN's density in our DFT code, on VASP's structures and spins, in units of e. They are usually much smaller than formal charges.", "by_the_cell's_charge": {"−1": {"guest": 1.67, "atom_that_it_replaces": 2.89, "nearest_neighbours": [{"element": "C", "count": 4, "mean_charge": -2.79, "in_the_perfect_crystal": -2.89}]}, "−2": {"guest": 1.67, "atom_that_it_replaces": 2.89, "nearest_neighbours": [{"element": "C", "count": 4, "mean_charge": -2.9, "in_the_perfect_crystal": -2.89}]}}}, "second_code": {"method": "Our DFT code repeated the stable states in r²SCAN as single points on VASP's structures and spins, with its own PAW files and its own energies of the elements. It then searched each for a lower electronic state, with the spin free and the atoms held. The structures, the band edges, any change in a larger supercell and any hydrogen-like estimate are taken from the first calculation, so those aren't checked.", "levels_above_valence_band": {"(−1/−2)": {"VASP_eV": 1.43, "dft_eV": 1.4, "difference_as_percent_of_the_gap": -1.0}}, "formation_energy_from_the_elements_in_mid_gap": {"VASP_eV": 3.57, "dft_eV": 3.57, "difference_as_percent": 0.1}, "search_by_charge": {"−1": "It found no state more than 0.05 eV lower.", "−2": "It found no state more than 0.05 eV lower."}}, "g0w0": {"method": "Our DFT code ran G₀W₀ from r²SCAN, without spin–orbit coupling, on the host's own cell, with a k-mesh of 6×6×6, and on the defect's closed shells, with the supercell's 72 sites and one k-point. A closed shell's quasiparticle gives the level with the atoms held, and our own code corrects that for the cell's size, taking its charge as a point. VASP's energy of the relaxation that follows is added where an electron leaves, and subtracted where one arrives. A level that takes several electrons at once is the mean of its steps. These levels weren't converged in the cell's size or checked against measurements, and a d or f level can depend strongly on the functional from which G₀W₀ starts.", "host's_gap_eV": 2.59, "levels": {"(−1/−2)": {"r²SCAN's_level_as_percent_of_HSE06's_gap": 64, "G₀W₀'s_level_above_its_valence_band_eV": 1.33, "as_percent_of_its_gap": 51, "steps": [{"from_charge": -2, "to_charge": -1, "G₀W₀'s_level_with_the_atoms_held_eV": 1.09, "r²SCAN's_relaxation_energy_eV": 0.3, "change_in_a_larger_supercell_eV": -0.06}]}}}}, "HSE06": {"method": {"name": "HSE06 supercell at one k-point, with the atoms relaxed from where r²SCAN left them after a search in PBEsol, and corrected for its size, with r²SCAN's changes of energy in a larger supercell of 144 atoms", "program": "Our DFT code, after the semilocal runs in VASP 6.6.1, with our own scripts for the search, the relaxations and the size correction", "known_error": "As it's run here, against 18 measured levels of s and p elements on a site (13 in Si or Ge), this method was 0.08 eV off on average, or 9% of the gap (36% at worst), and mostly too high, where guessing mid-gap is 32% off. That passed our mark. The tests of the method as it's run here weren't blind: the calculation, and our rules for which values count, were refined after results on those cases had been seen, though nothing was fitted to them."}, "values": {"host_band_gap_eV": 2.23, "stable_charges": [0, -1, -2], "further_charges_may_be_stable": true, "transition_levels": [{"charges": "0/-1", "above_valence_band_eV": 0.45, "below_conduction_band_eV": 1.78, "doubt": "Its hole may be widely spread, which in so small a cell makes it too deep"}, {"charges": "-1/-2", "above_valence_band_eV": 1.24, "below_conduction_band_eV": 0.99}], "capture_of_a_carrier": {"charge_before": -2, "captures": "hole", "zero_phonon_line_eV": 1.24, "relaxation_energy_eV": null, "mean_phonon_energy_meV": null, "huang_rhys_factor": null, "classical_barrier_to_nonradiative_capture_eV": null, "emission_peak_if_radiative_eV": null, "emission_width_at_300_K_eV": null}}}, "DD-RSH-CAM": {"method": {"name": "DD-RSH-CAM supercell at one k-point, with the atoms relaxed from where r²SCAN left them after a search in PBEsol, and corrected for its size, with r²SCAN's changes of energy in a larger supercell of 144 atoms", "program": "Our DFT code, after the semilocal runs in VASP 6.6.1, with our own scripts for the search, the relaxations and the size correction", "known_error": "As it's run here, against 16 measured levels of s and p elements on a site (13 in Si or Ge), this method was 0.10 eV off on average, or 10% of the gap (42% at worst), and mostly too high, where guessing mid-gap is 31% off. That passed our mark. It gave no value for 2 more. The tests of the method as it's run here weren't blind: the calculation, and our rules for which values count, were refined after results on those cases had been seen, though nothing was fitted to them."}, "values": {"host_band_gap_eV": 2.44, "stable_charges": [0, -1, -2], "further_charges_may_be_stable": true, "transition_levels": [{"charges": "0/-1", "above_valence_band_eV": 0.62, "below_conduction_band_eV": 1.82}, {"charges": "-1/-2", "above_valence_band_eV": 1.42, "below_conduction_band_eV": 1.02}]}}}, "formation_energy_from_the_elements_in_mid_gap": {"about": "The guest comes from its element at 0 K, and any atom that it replaces returns to its own, so no compound limits their chemical potentials. The Fermi level is in the middle of HSE06's gap, and each method has its own lowest charge there. The elements have r²SCAN's structures and magnetic orders in each method, but for weak moments and moves worth under 0.05 eV, and any change that r²SCAN found in a larger supercell is added in each. Unless it's noted otherwise, the r²SCAN and rev-vdW-DF2 values are VASP's, shifted by our DFT code's difference from it on single points in r²SCAN. The HSE06 value comes from the same code and supercells as its levels, with no dispersion forces. The rev-vdW-DF2 value comes from single points in VASP on r²SCAN's structures and spins, at each charge within 0.5 eV of the lowest in r²SCAN. HSE06's and rev-vdW-DF2's formation energies haven't been checked against measurements.", "r²SCAN": {"program": "VASP, shifted towards our DFT code", "charge": -1, "energy_eV": 3.57}, "HSE06": {"program": "our DFT code", "charge": -1, "energy_eV": 3.73, "by_charge_with_fermi_level_at_valence_band_top_eV": {"0": 4.39, "−1": 4.84, "−2": 6.08}}, "rev-vdW-DF2": {"program": "VASP, shifted towards our DFT code", "charge": -1, "energy_eV": 3.33}, "agreement": {"on_the_sign": "they agree", "spread_eV": 0.4, "spread_as_percent_of_the_mean_size": 11}}, "explaining_quantities": {"about": "These are for the first supercell, and the charges that came out stable, except those whose energy is only an estimate. Each functional relaxes from the last one's structure, and stops once it's predicted to gain under 8 meV more (16 in r²SCAN, after its first step), so distances may be a few hundredths of an Å off its own minimum, or still the last one's. One k-point can split bonds that should be equal, by as much as 6% for a soft centre in a narrow gap, and so a splitting of that size doesn't show a real distortion. A guest's move off its site may be false too. Orbitals are Kohn–Sham ones at the supercell's one k-point, which misses the band edges, and count from that functional's own valence-band top with no correction for the cell's charge, so they aren't transition levels. The nearest atoms needn't all be bonded.", "host_band_edges_on_r²SCAN's_structure_with_the_mean_potentials_aligned": {"r²SCAN": {"valence_band_top_eV": 0.0, "conduction_band_bottom_eV": 1.72}, "HSE06": {"valence_band_top_eV": -0.49, "conduction_band_bottom_eV": 1.74}}, "host_static_permittivity_in_r²SCAN_principal_values": [9.9, 9.9, 9.9], "r²SCAN": {"moments_and_shares": "within VASP's atomic spheres", "nearest_atoms_of_the_replaced_atom_Å": {"C": [1.89, 1.89, 1.89, 1.89]}, "by_charge": {"-1": {"nearest_atoms_Å": {"C": [1.84, 1.85, 1.86, 2.11]}, "largest_move_of_a_host_atom_Å": 0.09, "the_cell's_moment_μB": 1, "moment_on_the_guest_μB": 0.02, "highest_filled_orbital": {"eV": 0.11, "percent_on_the_guest": 3}, "lowest_empty_orbital": {"eV": 0.69, "percent_on_the_guest": 7}}, "-2": {"no_atom_moved_in_this_functional": true, "nearest_atoms_Å": {"C": [1.89, 1.89, 1.9, 1.9]}, "guest_off_its_site_Å": 0.0, "largest_move_of_a_host_atom_Å": 0.05, "the_cell's_moment_μB": 0, "highest_filled_orbital": {"eV": 0.32, "percent_on_the_guest": 6}, "lowest_empty_orbital": {"eV": 2.61, "percent_on_the_guest": 1}}}}, "HSE06": {"moments_and_shares": "Hirshfeld's and Voronoi's, in our DFT code", "nearest_atoms_of_the_replaced_atom_Å": {"C": [1.89, 1.89, 1.89, 1.89]}, "by_charge": {"0": {"nearest_atoms_Å": {"C": [1.78, 1.79, 2.1, 2.12]}, "guest_off_its_site_Å": 0.19, "largest_move_of_a_host_atom_Å": 0.11, "the_cell's_moment_μB": 2, "moment_on_the_guest_μB": 0.12, "highest_filled_orbital": {"eV": -0.06, "percent_on_the_guest": 1}, "lowest_empty_orbital": {"eV": 0.8, "percent_on_the_guest": 10}}, "-1": {"nearest_atoms_Å": {"C": [1.82, 1.82, 1.83, 2.28]}, "guest_off_its_site_Å": 0.24, "largest_move_of_a_host_atom_Å": 0.16, "the_cell's_moment_μB": 1, "moment_on_the_guest_μB": 0.05, "highest_filled_orbital": {"eV": 0.08, "percent_on_the_guest": 2}, "lowest_empty_orbital": {"eV": 1.55, "percent_on_the_guest": 8}}, "-2": {"no_atom_moved_in_this_functional": true, "nearest_atoms_Å": {"C": [1.89, 1.89, 1.9, 1.9]}, "guest_off_its_site_Å": 0.0, "largest_move_of_a_host_atom_Å": 0.05, "the_cell's_moment_μB": 0, "highest_filled_orbital": {"eV": 0.3, "percent_on_the_guest": 5}, "lowest_empty_orbital": {"eV": 3.13, "percent_on_the_guest": 1}}}}, "DD-RSH-CAM": {"moments_and_shares": "Hirshfeld's and Voronoi's, in our DFT code", "nearest_atoms_of_the_replaced_atom_Å": {"C": [1.89, 1.89, 1.89, 1.89]}, "by_charge": {"0": {"nearest_atoms_Å": {"C": [1.77, 1.79, 2.11, 2.13]}, "guest_off_its_site_Å": 0.2, "largest_move_of_a_host_atom_Å": 0.11, "the_cell's_moment_μB": 2, "moment_on_the_guest_μB": 0.12, "highest_filled_orbital": {"eV": -0.07, "percent_on_the_guest": 1}, "lowest_empty_orbital": {"eV": 1.15, "percent_on_the_guest": 10}}, "-1": {"nearest_atoms_Å": {"C": [1.82, 1.82, 1.82, 2.3]}, "guest_off_its_site_Å": 0.25, "largest_move_of_a_host_atom_Å": 0.16, "the_cell's_moment_μB": 1, "moment_on_the_guest_μB": 0.05, "highest_filled_orbital": {"eV": 0.07, "percent_on_the_guest": 2}, "lowest_empty_orbital": {"eV": 1.92, "percent_on_the_guest": 8}}, "-2": {"no_atom_moved_in_this_functional": true, "nearest_atoms_Å": {"C": [1.89, 1.89, 1.9, 1.9]}, "guest_off_its_site_Å": 0.0, "largest_move_of_a_host_atom_Å": 0.05, "the_cell's_moment_μB": 0, "highest_filled_orbital": {"eV": 0.29, "percent_on_the_guest": 5}, "lowest_empty_orbital": {"eV": 3.36, "percent_on_the_guest": 1}}}}}, "structure": {"host": {"relaxed_in": "r²SCAN", "relaxed_by": "our DFT code", "cell": {"a": 4.357}, "sites": [["Si", "4a", 0, 0, 0], ["C", "4c", 0.25, 0.25, 0.25]], "starting_structure": "a measured one from the Crystallography Open Database"}, "defect_in_r²SCAN": {"supercell_vectors_Å": [[0.0, -4.357, 8.713], [8.713, 0.0, 4.357], [-4.357, 8.713, 0.0]], "the_16_nearest_atoms_from_the_guest_by_charge_Å": {"-1": [["C", -1.01, -1.0, 1.17], ["C", 1.17, -1.01, -1.01], ["C", -1.01, 1.19, -1.02], ["C", 1.21, 1.23, 1.21], ["Si", -2.08, -2.07, 0.09], ["Si", 0.09, -2.07, -2.08], ["Si", -2.08, 0.1, -2.08], ["Si", 0.05, -2.08, 2.23], ["Si", 2.23, -2.08, 0.05], ["Si", -2.09, 0.06, 2.22], ["Si", 2.23, 0.06, -2.09], ["Si", -2.09, 2.24, 0.05], ["Si", 0.06, 2.24, -2.09], ["Si", 2.24, 0.06, 2.24], ["Si", 0.05, 2.25, 2.24], ["Si", 2.24, 2.25, 0.05]], "-2": [["C", -1.09, 1.09, -1.09], ["C", 1.09, 1.09, 1.09], ["C", -1.09, -1.1, 1.09], ["C", 1.09, -1.1, -1.09], ["Si", 0.02, 2.15, 2.15], ["Si", -2.15, -0.02, 2.15], ["Si", -2.15, 2.15, -0.02], ["Si", -0.02, 2.15, -2.15], ["Si", 2.15, 2.15, 0.02], ["Si", -2.15, 0.02, -2.15], ["Si", 2.15, 0.02, 2.15], ["Si", -2.15, -2.15, 0.02], ["Si", 2.15, -0.02, -2.15], ["Si", -0.02, -2.15, 2.15], ["Si", 0.02, -2.16, -2.15], ["Si", 2.15, -2.15, -0.02]]}}}, "notes": {"on all the methods": ["Charges from 0 to −2 were calculated, in a supercell of 72 atoms whose images lie 9.7 Å apart. There, at one mean-value k-point, away from Γ, VASP relaxed 29 defect structures with PBEsol, and then, with r²SCAN, the best at each charge that the defect held. A relaxation stops, often at its first step in the second functional, once it is predicted to gain under 4 meV more in the first or 8 meV in the second (16 after its first step), and that gain is counted. One that runs out of steps may have up to 50 meV left. The size correction (after Kumagai and Oba) uses a static permittivity of 9.9. Of the structures in PBEsol, 20 began from random distortions, at charges of 0, −1 and −2. Where PBEsol left other forms near the best there, the lowest few were relaxed in r²SCAN too. That stage found no clearly lower state that is counted.", "Only the nearest neighbours are listed, so longer bonds may be left out.", "Every value leaves out spin–orbit coupling, which in r²SCAN hardly changes the host's gap.", "The host was relaxed with its symmetry kept. On a coarser k-mesh that both codes took, VASP's gap with the supercell's PAW files differs from our DFT code's in HSE06 by +0.004 eV (+0.2%), and in DD-RSH-CAM by +0.025 eV (+1.0%).", "DD-RSH-CAM's share of exact exchange comes from the electronic permittivity in r²SCAN, and wasn't made self-consistent. Fitted to the screening in the random-phase approximation on r²SCAN's bands, its inverse range is 1.45 Å⁻¹.", "The search can still miss a lower structure. In 91 settled defects of a random sample, twelve further random starting structures at each charge that they held lowered the least energy at some Fermi level by over 0.1 eV in 11, in r²SCAN's first supercell. The median of those falls was 0.4 eV (17% of the gap), and the largest 1.9 eV. Counting unstable charges too, 27 of 424 states fell by over 0.1 eV. This record's values include no such further random structures.", "To scale any error here, 0.1 eV is 4.5% of this crystal's gap in HSE06. The tests and other runs of ours that the methods' notes cite mostly used earlier builds of the programs."], "on r²SCAN": ["Aligned by the mean electrostatic potential, HSE06's valence-band top lies 0.49 eV below r²SCAN's, and its conduction-band bottom 0.01 eV above r²SCAN's, whose gap is 1.72 eV with the supercell's settings. Unless it is said below, a deep level stays put while those edges move, so its depth changes by that edge's shift.", "With r²SCAN, VASP also relaxed the states that are stable or nearly so in a larger supercell, of 144 atoms whose images lie 12.7 Å apart, and corrected them likewise. That changed their energies by 0.00 eV at −1, +0.04 eV at −1 with the hole trapped, −0.02 eV at −1 with the hole trapped in another way and −0.05 eV at −2. The results include those changes, while the structures and the relaxation that follows a capture are the first cell's. Any other charge takes the change of the nearest one that was repeated without a trapped carrier. Counting from the valence-band top, the first cell alone gave (0/−1) not settled; (−1/−2) at 1.48 eV.", "The level (0/−1) isn't given: a further hole may well be held like the one before it, but this method can't show how deeply. It isn't known whether the defect can turn positive.", "At a charge of −2, it has 4 C at 1.89 Å, where Si had 4 C at 1.89 Å. At a charge of −1, with one unpaired electron and 39% of the atoms' spin on one C, it has 4 C at 1.84 to 2.11 Å, where Si had 4 C at 1.89 Å.", "At a charge of −2 the defect can capture a hole from the valence-band top, which frees 1.43 eV. The atoms then move, by 0.7 amu^½ Å in mass-weighted distance, and give 0.30 eV to phonons, so the emission peaks at 1.13 eV. Of that relaxation, 0.12 eV is the correction for the cell's size, mostly for the ions' polarisation beyond it. The motion and its forces are only those within the cell. The two states' parabolas cross 1.1 eV up, which is the classical barrier to capture without light. Any error in HSE06's gap passes into these energies. With the atoms held, the captured hole's level lies near its band as the supercell's own run has that, which needn't be at the edge from which these energies count. So it may be mixed with that band's states, which would weaken the forces, and the phonons' energy, the Huang–Rhys factor and any emission's width aren't settled. In our tests of an earlier version of this method in GaN, emission peaks were 0.15 to 0.9 eV too low, or 4 to 26% of its gap.", "These further numbers aren't settled. By r²SCAN's own states, at 0, −1 and −2, (0/−1) lies 0.27 eV inside the valence band. A carrier in a wide orbital is counted from its band edge there, and moves with it from r²SCAN to HSE06. The energy of so spread a hole depends on the cell. At its one k-point, the perfect crystal's highest filled level lies 0.10 eV below the valence-band top.", "These numbers aren't settled, and are only for information. With the Fermi level at the valence-band top, the formation energy came out at 4.34 eV or less at a charge of 0. A bound isn't a run's energy, but that of the next charge with a weakly bound carrier added.", "The chemical potentials rest on energies at 0 K in r²SCAN, by our DFT code, of the elements, the host and any competing phases, each relaxed within its symmetry and searched for lower magnetic states in small cells. Those phases were picked from lists of known and predicted crystals by earlier calculations and learned potentials' estimates, so one may have been missed. Unmeasured cells that seem to be only the host with a little of the guest weren't counted."], "on HSE06": ["Our DFT code then relaxed the perfect cell and seven of the defect's structures in HSE06, on the same lattice. The perfect cell's atoms hardly moved. The valence-band top is the perfect cell's highest level, moved by HSE06's step from its k-point to the true top, and the gap of 2.2 eV is HSE06's by our DFT code.", "A carrier that is widely spread in r²SCAN isn't shown to be localised in the hybrid. In so small a cell such a hole's exchange with itself and the size correction tend to make its level too deep, and it may really be shallow.", "At each structure's end our DFT code searched for a lower electronic state, with the net spin free. The atoms were held in that search, so it can miss a state that is lower only once they have moved. For the states that count it found none more than 0.03 eV lower.", "With r²SCAN, VASP also relaxed the states that are stable or nearly so in a larger supercell, of 144 atoms whose images lie 12.7 Å apart, and corrected them likewise. That changed their energies by 0.00 eV at −1 and −0.05 eV at −2. HSE06 wasn't run in that cell, and its energies at those charges are given the same changes. Any other charge takes the change of the nearest one that was repeated without a trapped carrier. Where its own hole is spread and not trapped, that state takes the change of the one without it.", "As the Fermi level rises through the gap, the defect's charge goes from 0 to −1, then −2. (0/−1) lies 0.45 eV above the valence-band top and 1.78 eV below the conduction-band bottom. (−1/−2) lies 1.24 eV above the valence-band top and 0.99 eV below the conduction-band bottom. No positive state was found to be stable in the gap.", "Counting from the valence-band top, the study from r²SCAN's energies, in the same gap, has (0/−1) not settled; (−1/−2) at 1.43 eV.", "At a charge of −2, it has 4 C at 1.89 Å, where Si had 4 C at 1.89 Å. At a charge of −1, with one unpaired electron and 46% of the atoms' spin on one C, it has 3 C at 1.83 Å, where Si had 4 C at 1.89 Å (of which 1 C is now 2.28 Å away). At a charge of 0, with two unpaired electrons and 41% of the atoms' spin on two C, it has 4 C at 1.78 to 2.12 Å, where Si had 4 C at 1.89 Å.", "The defect's own relaxation in HSE06 gained 0.06 eV at 0, 0.05 eV at −1 and 0.00 eV at −2.", "At a charge of −2 the defect can capture a hole from the valence-band top, which frees 1.24 eV. The atoms then move, by 1.1 amu^½ Å in mass-weighted distance. Any error in HSE06's gap passes into these energies. With the atoms held, the captured hole's level lies near its band as the supercell's own run has that, which needn't be at the edge from which these energies count. So it may be mixed with that band's states, which would weaken the forces, and the relaxation energy, the phonons' energy, the Huang–Rhys factor, the barrier and any emission aren't settled. This hybrid's light, as it's calculated here, wasn't checked against measurement.", "No run was made at a positive charge, since the search stops where PBEsol shows no level of the defect's own for more holes, so such a state isn't ruled out.", "The search can miss holes that are trapped on separate anions, and the hybrid was given a further start for them only where its notes say so, on one choice of atoms. So a state with several holes may lie lower than any here, by some tenths of an eV or more, which would move or add levels on the valence band's side."], "on DD-RSH-CAM": ["Our DFT code then relaxed the perfect cell and seven of the defect's structures in DD-RSH-CAM, on the same lattice. The perfect cell's atoms hardly moved. The valence-band top is the perfect cell's highest level, moved by DD-RSH-CAM's step from its k-point to the true top, and the gap of 2.4 eV is DD-RSH-CAM's by our DFT code. DD-RSH-CAM's share of exact exchange falls from 100% at short range to 15% at long range, which is the inverse of the crystal's electronic permittivity, and is half way between at 0.3 Å.", "At each structure's end our DFT code searched for a lower electronic state, with the net spin free. The atoms were held in that search, so it can miss a state that is lower only once they have moved. For the states that count it found none more than 0.03 eV lower.", "With r²SCAN, VASP also relaxed the states that are stable or nearly so in a larger supercell, of 144 atoms whose images lie 12.7 Å apart, and corrected them likewise. That changed their energies by 0.00 eV at −1 and −0.05 eV at −2. DD-RSH-CAM wasn't run in that cell, and its energies at those charges are given the same changes. Any other charge takes the change of the nearest one that was repeated without a trapped carrier. Where its own hole is spread and not trapped, that state takes the change of the one without it.", "As the Fermi level rises through the gap, the defect's charge goes from 0 to −1, then −2. (0/−1) lies 0.62 eV above the valence-band top and 1.82 eV below the conduction-band bottom. (−1/−2) lies 1.42 eV above the valence-band top and 1.02 eV below the conduction-band bottom. No positive state was found to be stable in the gap.", "Counting from the valence-band top, the study from r²SCAN's energies, in HSE06's gap of 2.2 eV, has (0/−1) not settled; (−1/−2) at 1.43 eV. That puts (−1/−2) 0.80 eV below HSE06's conduction-band bottom.", "At a charge of −2, it has 4 C at 1.89 Å, where Si had 4 C at 1.89 Å. At a charge of −1, with one unpaired electron and 46% of the atoms' spin on one C, it has 3 C at 1.82 Å, where Si had 4 C at 1.89 Å (of which 1 C is now 2.30 Å away). At a charge of 0, with two unpaired electrons and 42% of the atoms' spin on two C, it has 4 C at 1.77 to 2.13 Å, where Si had 4 C at 1.89 Å.", "The defect's own relaxation in DD-RSH-CAM gained 0.07 eV at 0, 0.06 eV at −1 and 0.00 eV at −2.", "At a charge of −2 the defect can capture a hole from the valence-band top, which frees 1.42 eV. Its luminescence isn't settled, since a carrier has a wide orbital, which in so small a cell gains too much by exchange with itself, so these numbers are only for information. The atoms then move, by 1.1 amu^½ Å in mass-weighted distance, and give 0.46 eV to phonons, so the emission peaks at 0.96 eV. Of that relaxation, 0.13 eV is the correction for the cell's size, mostly for the ions' polarisation beyond it. The motion and its forces are only those within the cell. By the forces that set off that motion, the phonons' mean energy is 50 meV, and so the Huang–Rhys factor is 9.2. That makes the band 0.36 eV wide at half its height in the cold, and 0.41 eV at 300 K. The two states' parabolas cross 0.50 eV up, which is the classical barrier to capture without light. Any error in DD-RSH-CAM's gap passes into these energies.", "No run was made at a positive charge, since the search stops where PBEsol shows no level of the defect's own for more holes, so such a state isn't ruled out.", "The search can miss holes that are trapped on separate anions, and the hybrid was given a further start for them only where its notes say so, on one choice of atoms. So a state with several holes may lie lower than any here, by some tenths of an eV or more, which would move or add levels on the valence band's side."]}, "run_times": ["HSE06 single point, with a search for lower states, in our DFT code (72 atoms): 85 s on 8 vCPUs (AMD EPYC).", "HSE06 relaxation, with a search for lower states, in our DFT code, 3 runs (72 atoms): 34 to 442 s each on 8 vCPUs (AMD EPYC, Intel Xeon).", "HSE06 band edges of the host in our DFT code (2 atoms): 5 s on 16 vCPUs (AMD EPYC).", "HSE06 relaxation, with a search for lower states, in our DFT code, 5 runs (72 atoms): 14 to 22 s each on one H200.", "DD-RSH-CAM single point, with a search for lower states, in our DFT code (72 atoms): 107 s on 8 vCPUs (AMD EPYC).", "DD-RSH-CAM relaxation, with a search for lower states, in our DFT code, 3 runs (72 atoms): 48 to 487 s each on 8 vCPUs (AMD EPYC, Intel Xeon).", "DD-RSH-CAM band edges of the host in our DFT code (2 atoms): 7 s on 16 vCPUs (AMD EPYC).", "DD-RSH-CAM relaxation, with a search for lower states, in our DFT code, 5 runs (72 atoms): 22 to 43 s each on one H200.", "HSE06 single point, with a search for lower states, in our DFT code (72 atoms): 18 s on one H200.", "DD-RSH-CAM single point, with a search for lower states, in our DFT code (72 atoms): 23 s on one H200.", "HSE06 single point of a reference in our DFT code, 2 runs (2 atoms): 7 to 13 s each on 8 vCPUs (AMD EPYC).", "r²SCAN single point, with a search for lower states, in our DFT code, 3 runs (72 atoms): 30 to 38 s each on 8 vCPUs (AMD EPYC).", "r²SCAN single point of a reference in our DFT code, 2 runs (2 atoms): 2 to 4 s each on 8 vCPUs (AMD EPYC).", "G₀W₀ of the host in our DFT code (2 atoms): 5 s on 16 vCPUs (AMD EPYC).", "G₀W₀ of a doped supercell in our DFT code (72 atoms): 20 s on 16 vCPUs (AMD EPYC)."]}